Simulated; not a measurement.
{"formula": "Cu6SnWS8", "space_group": "F-43m", "property": "band gap", "method": {"name": "HSE06, without phonons or spin–orbit coupling, but for the values that name the coupling", "program": "dft", "known_error": "In our tests on nine compounds of Cu with an early transition metal, HSE06 was usually too wide, by 0.3 eV on average, and in two such oxides of Ag it was within 0.25."}, "notes": ["Whether the gap is direct is left open, since the calculated cell is nearly 8 copies of a smaller one, whose bands it folds together.", "The change that spin–orbit coupling makes to the gap is from HSE06 made self-consistent with it."], "caution": "The crystal's structure or ground state is in some doubt; see the notes after the results.", "structure": {"cell": {"a": 10.806}, "sites": [["Cu", "24f", 0.2515, 0, 0], ["Sn", "4c", 0.25, 0.25, 0.25], ["W", "4a", 0, 0, 0], ["S", "16e", 0.3803, 0.3803, 0.3803], ["S", "16e", 0.8795, 0.8795, 0.8795]], "relaxed_in": "r²SCAN", "starting_structure": "a calculated one from the Materials Cloud three-dimensional crystals database, as copied in the data set Massive Atomic Diversity"}, "values": {"band_gap_eV": 1.6, "gap_type": null, "least_direct_gap_eV": null, "band_gap_with_spin_orbit_eV": 1.59}, "ground_state": {"method": "r²SCAN", "program": "dft", "energy_above_hull_meV_per_atom": 0, "band_gap_eV": 0.77, "band_gap_with_spin_orbit_eV": 0.74, "magnetic_order": "none"}, "notes_on_the_results": {"notes": ["The remaining notes are on the crystal's structure and ground state.", "Learned potentials relaxed some other structures of this formula and put them higher, and DFT didn't calculate them, so one may still be lower."]}, "run_times": {"this_property": ["HSE06 single point, 2 runs (16 atoms): 12 s (16 k-points) and 53 s (4×4×4 k-mesh) on 16 vCPUs.", "HSE06+SOC single point (16 atoms, 16 k-points): 2.4 min on 16 vCPUs (AMD EPYC).", "Together these used 55 vCPU-minutes."]}}